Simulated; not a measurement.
{"formula": "C6H6IKO4S", "space_group": "P2_1/c", "property": "band gap under pressure", "method": {"name": "r²SCAN+rVV10, from cells of slightly less and more volume with the shape and atoms relaxed, at 0 K", "program": "dft", "known_error": "In our tests of r²SCAN on nine mostly stiff crystals without moments, the gap's dE/d ln V was on average 1.0 eV from the measured one and its dE/dP 7 meV per GPa, though a soft crystal's error per GPa can be many times that."}, "notes": ["Its molecules, chains or layers are only weakly bound to one another, so the modulus, and any slope per GPa, is rough.", "The slopes leave out spin–orbit coupling, which can change them.", "The remaining notes are on the crystal's structure and ground state.", "The gap in r²SCAN+rVV10 is typically 20 to 30% too narrow, by our tests.", "With spin–orbit coupling a gap in r²SCAN+rVV10 is usually too narrow, so it needn't be nearer the real one than the gap without."], "caution": "Some of these results are doubtful; see the notes after them.", "structure": {"cell": {"a": 13.673, "b": 8.77, "c": 8.052, "beta": 92.24}, "sites": [["K", "4e", 0.0138, 0.1958, 0.459], ["H", "4e", 0.2006, 0.0328, 0.6206], ["H", "4e", 0.1367, 0.5147, 0.2638], ["H", "4e", 0.2209, 0.7123, 0.8995], ["H", "4e", 0.3922, 0.7527, 1.0044], ["H", "4e", 0.4919, 0.0657, 0.1443], ["H", "4e", 0.4723, 0.1131, 0.6258], ["C", "4e", 0.2597, 0.5495, 0.7155], ["C", "4e", 0.2808, 0.6521, 0.8445], ["C", "4e", 0.3364, 0.0284, 0.1431], ["C", "4e", 0.3769, 0.6747, 0.9021], ["C", "4e", 0.4326, 0.0047, 0.2001], ["C", "4e", 0.4526, 0.5965, 0.8298], ["O", "4e", 0.0776, 0.6097, 0.7684], ["O", "4e", 0.1204, 0.1475, 0.1853], ["O", "4e", 0.12, 0.5611, 0.4837], ["O", "4e", 0.1385, 0.513, 0.143], ["S", "4e", 0.1341, 0.5156, 0.658], ["I", "4e", 0.315, 0.1845, 0.9458]], "relaxed_in": "r²SCAN+rVV10", "starting_structure": "a measured one from the Crystallography Open Database"}, "values": {"gap_slope_with_pressure_meV_per_GPa": -54.7, "gap_slope_with_log_volume_eV": 0.67, "least_direct_gap_slope_with_log_volume_eV": 0.65, "hydrostatic_bulk_modulus_GPa": 12.2}, "ground_state": {"method": "r²SCAN+rVV10", "program": "dft", "energy_above_hull_meV_per_atom": 209, "band_gap_eV": 3.94, "band_gap_with_spin_orbit_eV": 3.83, "magnetic_order": "none"}, "notes_on_the_results": {"notes": ["With 2% less and more volume (steps of 0.02 in ln V), and the shape and atoms relaxed, the pressure changes by +0.27 and −0.22 GPa, which is a bulk modulus of 12.2 GPa. Each 1% of volume changes a by 0.21%, b by 0.70% and c by 0.09%, and the angles too.", "The r²SCAN+rVV10 gap changes by −16 meV when squeezed and by +10 meV when stretched, so dE/d ln V is 0.67 eV and dE/dP is −54.7 meV per GPa. The two sides differ, so that slope is rough.", "The least direct gap changes by −16 meV when squeezed and by +11 meV when stretched, so its dE/d ln V is 0.65 eV and its dE/dP is −53.6 meV per GPa.", "A slope of under 1 eV in the volume is within the method's error, so even its sign is unsure.", "The remaining notes are on the crystal's structure and ground state.", "Its volume ends 6% smaller than in the measured structure from which it began. The calculation leaves out thermal and zero-point expansion.", "The ground state's band edges weren't searched for again with spin–orbit coupling, so its gap with that may be too wide."]}, "run_times": {"this_property": ["r²SCAN+rVV10 relaxation in a fixed cell, 9 runs (76 atoms, 48 k-points): from 38 s (1 step) to 3.6 min (7 steps) on 16 vCPUs, summing to 18 min.", "r²SCAN+rVV10 single point with band energies, 3 runs (76 atoms, 12 k-points, bands at 35 k-points): 35 to 46 s each on 16 vCPUs (Intel Xeon), summing to 1.9 min.", "Together these used 5.4 vCPU-hours."]}}